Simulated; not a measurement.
{"formula": "Ag6SiO4(SO4)", "space_group": "I4_1/amd", "property": "core-level binding energy in X-ray photoemission", "of": {"line": "O 1s"}, "method": {"name": "HSE06 without the valence electrons' spin–orbit coupling, with a core electron taken out of one atom in a supercell of 64 atoms, and the valence electrons relaxed (ΔSCF)", "program": "dft", "known_error": "In our tests without moments, this calculation in HSE06 missed 25 measured lines of B to Ti by 0.45 eV on average, mostly on the low side."}, "notes": ["Counted from the valence band's top, an energy tells as much of that top as of the atom's charge, and a spectrum that is counted from the Fermi level would lie higher.", "The energies are the calculation's own, with no measured line to set their scale. In the supercell, the DFT code's search for a lower state of the electrons was off. Satellites, vibrations and surfaces are left out.", "The remaining notes are on the crystal's structure and ground state.", "r²SCAN puts Cu's and Ag's filled d levels too high, so such a compound's gap is typically 0.8 to 1.5 eV too narrow, and can close."], "caution": "Some of these results are doubtful; see the notes after them.", "values": {"binding_energy_from_the_valence_band_top_eV": null, "range_over_the_sites_eV": 1.09, "counted_from": "the valence band's top"}, "structure": {"origin_choice": 2, "cell": {"a": 6.934, "c": 18.055}, "sites": [["Ag", "8e", 0, 0.25, 0.1095], ["Ag", "16f", 0.2067, 0, 0], ["Si", "4a", 0, 0.75, 0.125], ["S", "4b", 0, 0.25, 0.375], ["O", "16h", 0, 0.0543, 0.8237], ["O", "16h", 0, 0.0749, 0.4224]], "relaxed_in": "r²SCAN", "starting_structure": "a measured one from the Crystallography Open Database"}, "ground_state": {"method": "r²SCAN", "program": "dft", "energy_above_hull_meV_per_atom": 0, "magnetic_order": "none"}, "notes_on_the_results": {"notes": ["The hole leaves the supercell charged, and the permittivity with which that is corrected for couldn't be calculated. So the energies are too low, by up to about 1.5 eV in a supercell of the usual size, and aren't counted as this crystal's values. The range over the sites needs no such correction.", "These are the figures that aren't counted. O1 528.17 eV and O2 529.25 eV. Their mean over the atoms is 528.71 eV. The same calculation in plain r²SCAN gives a mean of 530.06 eV. Part of that difference is the core's own, and alike in all of the element's crystals."]}, "run_times": {"this_property": ["HSE06 single point (32 atoms, 32 k-points): 51 s on 16 vCPUs (AMD EPYC).", "HSE06 ΔSCF core-level binding energy from a ground state and a spin-polarised core-hole run, 2 runs (64 atoms, 16 k-points): 55 to 58 min each on 32 vCPUs (Intel Xeon).", "r²SCAN single point (32 atoms, 32 k-points): 17 s on 4 vCPUs (AMD EPYC).", "r²SCAN ΔSCF core-level binding energy from a ground state and a spin-polarised core-hole run, 2 runs (64 atoms, 16 k-points): 3.7 to 5.0 min each on 16 vCPUs.", "Together these used 63 vCPU-hours."]}}